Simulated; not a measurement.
{"molecule": "InF2(NH2)", "what": "The cross section and rate for the ionisation of amidodifluoroindium by electrons, with its polarisability, in the gas", "formula": "H2F2InN", "ligands": {"NH2": "amido"}, "about": "Each species is calculated as one molecule in vacuum, in its lowest form found. Molecules are chosen to fill series, and some have never been made.", "series": ["The ions of MF2(NH2), in the gas", "The ions of In(NH2)X2, in the gas", "The ions of InF2X, in the gas", "The ions of InFₙ(NH2), in the gas", "The ions of InF₃₋ₙ(NH2)ₙ, in the gas"], "method": {"structure": "The lowest form found of the neutral, a singlet, from starts that the learned potential OrbMol-v2 proposed. It was relaxed in ωB97X-D3(BJ), in PySCF.", "cross_section": "The binary-encounter-Bethe (BEB) model of Kim and Rudd (Phys. Rev. A 50, 3954), a formula with no fitted constant, on the binding and kinetic energies of Hartree–Fock orbitals from PySCF 2.15.1. Those are in def2-TZVP. The level with the largest share (100%) of the orbital that ωB97X-D3(BJ)'s ion lacks is moved to ωB97M-V's vertical ionisation energy, as is any that lies above that, and the others keep Hartree–Fock's energies, which are often too deep. The rates depend strongly on those levels, so they're rougher than the peak. It's the total over all the ions that a collision gives, but leaves out excitation followed by autoionisation. Orbitals of like energies are listed together. Atoms beyond Ne have that basis uncontracted, and SBKJC core potentials, after Huo and Kim (Chem. Phys. Lett. 319, 576). Ionisation from those cores is left out.", "on_G₀W₀'s_levels": "The same sum, on ωB97X-D3(BJ)'s orbitals in that basis, with their binding energies from PySCF's G₀W₀ (density-fitted, by analytic continuation), and with no level moved. Each estimates a band of the photoelectron spectrum, without spin–orbit coupling, though beyond about 20 eV a real band often breaks up into satellites. Levels that DFT puts deeper than 40 eV only keep DFT's energies, and are marked so. A level's make-up is Löwdin's, in the free atoms' orbitals.", "dipole_and_polarisability": "ωB97M-V without its VV10 term, in PySCF, with all electrons in x2c-TZVPPall and diffuse functions. The polarisability is the electronic part alone, from the dipole in small static fields."}, "checks_against_measurements": ["On 13 measured peak cross sections of main-group molecules (etchants, CO2 and halides of Si, Ga, Ge and Sn), BEB on Hartree–Fock's levels is off by a mean of 1.54 Å² (20.6%), and it misses the limits that were set beforehand (20% in values, 50% in their differences, and 85% of those with the right sign). Its mean signed error is -9.8%, and its largest is 3.71 Å². Its differences between related molecules are 38% off, and 10 of the 11 that are clearly not zero have the right sign. On those 13, BEB on G₀W₀'s levels is off by 22.7%, and misses the limits too. On 7 more (alcohols, oxides of nitrogen and C2H2), which are too few to judge, the two are off by 12.5% and 20.6%, or 16.1% and 19.5% with a rough value for SiMe4.", "The rates, and the cross sections away from the peak, aren't checked.", "On 240 measured photoelectron bands up to 20 eV, of 50 small closed-shell molecules with no metal (matched in order), G₀W₀ is off by a mean of 0.24 eV (1.6%) and at most 1.0 eV, which passes the limit of 3% that was set beforehand. On 58 measured first bands of closed shells, many with heavy atoms, G₀W₀ is off by a mean of 0.15 eV (1.3%) and at most 0.5 eV, which passes the limit of 3% that was set beforehand. Radicals' aren't checked.", "On 16 measured polarisabilities (of hydrides, halides, three metallocenes and OsO4), ωB97M-V is off by a mean of 0.31 Å³ (3.6%), which passes the limit of 6% that was set beforehand, as do its trends. It had no case like this one, so this counts as unchecked."], "vertical_ionisation_energy_eV": {"ωB97M-V": 10.77, "PBE0-D3(BJ)": 10.64, "r²SCAN-D4": 10.49, "B2GP-PLYP-D3(BJ)": 10.76, "CCSD(T)": 10.82}, "Hartree–Fock_orbitals_[binding_eV,kinetic_eV,electrons]": [[11.8, 41.9, 2, "moved to the ionisation energy"], [14.6, 58.3, 2], [15.5, 86.9, 2], [16.0, 81.7, 4], [16.2, 77.2, 4], [17.5, 66.6, 2], [18.2, 36.7, 2], [28.6, 106.8, 2], [29.2, 122.3, 8], [31.6, 63.0, 2], [40.8, 104.0, 4], [98.6, 89.5, 6], [145.8, 59.6, 2], [423.7, 601.9, 2], [713.7, 1013.4, 4]], "BEB_cross_section_Å²": {"12 eV": 0.115, "15 eV": 0.414, "20 eV": 1.58, "30 eV": 3.79, "50 eV": 6.34, "70 eV": 7.36, "100 eV": 7.77, "200 eV": 7.03, "500 eV": 4.63, "1000 eV": 2.95}, "its_peak": {"eV": 106, "Å²": 7.78}, "BEB_rate_coefficient_for_Maxwellian_electrons_m³_per_s": {"kT = 2 eV": {"value": 7.2e-17, "with_the_methods'_highest_and_lowest_ionisation_energies": [7.1e-17, 8.4e-17]}, "kT = 3 eV": {"value": 7.2e-16, "with_the_methods'_highest_and_lowest_ionisation_energies": [7.1e-16, 7.9e-16]}, "kT = 5 eV": {"value": 5.8e-15, "with_the_methods'_highest_and_lowest_ionisation_energies": [5.8e-15, 6.1e-15]}, "kT = 10 eV": {"value": 3.8e-14, "with_the_methods'_highest_and_lowest_ionisation_energies": [3.8e-14, 3.9e-14]}}, "on_G₀W₀'s_levels": {"G₀W₀_levels_[binding_eV,kinetic_eV,electrons,make-up]": [[10.9, 44.5, 2, "88% N 2p"], [13.3, 78.6, 2, "69% F 2p, 23% N 2p"], [13.7, 86.7, 4, "98% F 2p"], [14.1, 80.6, 4, "92% F 2p"], [14.4, 64.3, 2, "60% F 2p, 27% N 2p"], [16.0, 56.8, 2, "48% F 2p, 24% In 5s"], [17.2, 37.5, 2, "64% N 2p, 31% H 1s"], [25.4, 108.0, 2, "78% In 4d"], [26.0, 120.8, 8, "96% In 4d"], [27.6, 61.1, 2, "52% N 2s, 22% H 1s"], [35.0, 104.7, 4, "90% F 2s"], [86.2, 89.8, 6, "100% In 4p", "DFT's"], [129.3, 60.4, 2, "99% In 4s", "DFT's"], [392.5, 601.5, 2, "100% N 1s", "DFT's"], [672.3, 1012.9, 4, "100% F 1s", "DFT's"]], "BEB_cross_section_Å²": {"12 eV": 0.0997, "15 eV": 0.595, "20 eV": 2.19, "30 eV": 4.75, "50 eV": 7.6, "70 eV": 8.67, "100 eV": 9.05, "200 eV": 8.08, "500 eV": 5.27, "1000 eV": 3.35}, "its_peak": {"eV": 102, "Å²": 9.05}, "BEB_rate_coefficient_for_Maxwellian_electrons_m³_per_s": {"kT = 2 eV": 9e-17, "kT = 3 eV": 9.5e-16, "kT = 5 eV": 7.6e-15, "kT = 10 eV": 4.7e-14}, "agreement": "Its first level, at 10.87 eV, is 1% above ωB97M-V's vertical ionisation energy. Its peak is 16% above that on Hartree–Fock's levels, and its rate at kT = 3 eV is 31% above theirs."}, "in_ωB97M-V": {"dipole_moment_D": 3.74, "mean_polarisability_Å³": 6.13}, "atoms_in_ωB97X-D3(BJ)_Å": "In 0.000 0.000 0.000; F -0.018 -1.922 -0.246; F 0.290 0.931 -1.675; N -0.098 0.896 1.774; H -0.405 1.858 1.773; H -0.573 0.384 2.504", "run_times": ["ωB97X-D3(BJ) relaxations of a neutral species, with its vibrations, and its single points in four functionals and with spin–orbit coupling, and its ions at that structure, its Hartree–Fock orbitals and its dipole in small fields, in PySCF (6 atoms): 239 s on 4 vCPUs (Intel Xeon).", "ωB97X-D3(BJ) single points of a neutral and its cation, with the neutral's Hartree–Fock orbitals and G0W0 levels, in PySCF (6 atoms): 26 s on 4 vCPUs (Intel Xeon)."]}